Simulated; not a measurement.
{"formula": "La3ZnAlS7", "space_group": "P6_3", "property": "point defect", "of": {"defect": "Al on Zn's site"}, "method": {"name": "HSE06 supercell at one k-point, with the atoms held where r²SCAN left them after a search in PBEsol, and corrected for its size", "program": "VASP 6.6.1, with our DFT code for the band gap and the permittivities, and pydefect 0.10.1 for the correction"}, "notes": ["Charges from +1 to −1 were calculated, in a supercell of 48 atoms whose images lie 10.3 Å apart. There, at one mean-value k-point, away from Γ, VASP relaxed eleven defect structures with PBEsol, and then, with r²SCAN, the best at each charge that the defect held. A relaxation stops, often at its first step in the second functional, once it is predicted to gain under 4 meV more in the first or 8 meV in the second, and that gain is counted. One that runs out of steps may have up to 50 meV left. The size correction (after Kumagai and Oba) uses a static permittivity of 14.9 to 16.4 by axis.", "Only the nearest neighbours are listed, so longer bonds may be left out.", "The remaining notes are on the crystal's structure and ground state.", "The gap in r²SCAN is typically 20 to 30% too narrow, by our tests."], "caution": "Some of these results are doubtful; see the notes after them.", "structure": {"cell": {"a": 10.277, "c": 6.118}, "sites": [["La", "6c", 0.1377, 0.3752, 0], ["Zn", "2a", 0, 0, 0.0635], ["Al", "2b", "1/3", "2/3", 0.4189], ["S", "2b", "1/3", "2/3", 0.7827], ["S", "6c", 0.0927, 0.2486, 0.5334], ["S", "6c", 0.1037, 0.5831, 0.2723]], "relaxed_in": "r²SCAN", "starting_structure": "a calculated one from the Materials Project"}, "values": {"host_band_gap_eV": 3.31, "stable_charges": [1, 0, -1], "transition_levels": [{"charges": "+1/0", "above_valence_band_eV": 2.38, "below_conduction_band_eV": 0.93}, {"charges": "0/-1", "above_valence_band_eV": 2.6, "below_conduction_band_eV": 0.71}]}, "ground_state": {"method": "r²SCAN", "program": "our DFT code", "energy_above_hull_meV_per_atom": 7, "magnetic_order": "none"}, "notes_on_the_results": {"notes": ["VASP then ran HSE06 on three of the defect's structures and on the perfect cell, with the atoms held. Those are the states that were stable in r²SCAN or might become so, and the hybrid hasn't tested any other charge. The valence-band top is the perfect cell's highest level, moved by r²SCAN's step from its k-point to the true top, and the gap of 3.3 eV is HSE06's by our DFT code.", "As the Fermi level rises through the gap, the defect's charge goes from +1 to 0, then −1. (+1/0) lies 2.38 eV above the valence-band top and 0.93 eV below the conduction-band bottom. (0/−1) lies 2.60 eV above the valence-band top and 0.71 eV below the conduction-band bottom.", "Counting from the valence-band top, the study from r²SCAN's energies, in the same gap, has (+1/0) at 2.24 eV; (0/−1) at 2.61 eV.", "At a charge of +1, it has 4 S at 2.26 to 2.47 Å, where Zn had 3 S at 2.24 Å, and lies 0.8 Å off the site. At a charge of 0, with one unpaired electron and 53% of the atoms' spin on one Al and one Zn, it has 3 S at 2.26 Å and 1 Zn at 2.54 Å, where Zn had 3 S at 2.24 Å, and lies 0.4 Å off the site. At a charge of −1, it has 3 S at 2.31 Å and 1 Zn at 2.35 Å, where Zn had 3 S at 2.24 Å, and lies 0.4 Å off the site.", "Much of the conduction-band bottom lies on La, whose 4f levels r²SCAN misplaces, so the defect's levels are less sure than usual.", "The charge 0 is stable by only 0.11 eV, which is within this method's error, so it may not be stable at all. HSE06 often makes so wide a gap too narrow, by a few tenths of an eV or, in the widest, by over 2 eV, so levels may lie further from one edge or both than is given, and one just inside the true gap may be missed.", "The remaining notes are on the crystal's structure and ground state.", "The crystal's relaxation moved far from the starting structure."], "on_the_method": {"known_error": "This sort of defect wasn't checked systematically, but donors' levels deeper than 0.1 eV were 0.3 eV from measured ones on average, and anion vacancies' 0.5 eV."}}, "run_times": {"this_property": ["Our DFT code, r²SCAN single point (24 atoms, 36 k-points): 20 s on 4 vCPUs (AMD EPYC).", "Our DFT code, HSE06 single point with band energies (24 atoms, 36 k-points, bands at 4 k-points): 4.5 min on 32 vCPUs (AMD EPYC).", "Our DFT code, r²SCAN single point with band energies (24 atoms, 45 k-points, bands at 4 k-points): 27 s on 4 vCPUs (AMD EPYC).", "Our DFT code, r²SCAN DFPT Γ-point phonons, permittivity and Born charges with their ground state (24 atoms, 45 k-points, further k-points of its own for the field's response): 2.3 min on 16 vCPUs (AMD EPYC).", "pydefect, finite-size charge corrections, 11 runs: 2 to 3 s each on 4 vCPUs (AMD EPYC), summing to 30 s.", "Its runs, timed or not, include those on the perfect crystal, and the semilocal search for the defect's structures."]}}